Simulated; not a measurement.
{"material": "amorphous Si₆₄B₃₆ at 2.424 g/cm³", "nominal_atomic_percent": {"B": 36.0, "Si": 64.0}, "how_its_cells_were_made": "Learned potentials (NEPs) cooled 6 melts of about 100 atoms (starting temperature 2300 to 2800 K) at 4.9 to 24 K/ps, at the stated density. Of several coolings of each, the amorphous one of lowest energy was annealed by the learned potential PET-MAD. The amorphous ones were 6 from NEP89. VASP, in r²SCAN+rVV10 without spin, then relaxed each glass's atoms at 0 K. Springs hindered gas molecules from forming while it was hot. The density is an input. So fast a quench leaves far more dangling bonds than a real film has, and the composition may really crystallise or unmix.", "cell": "Number 1 of 6. One cell's values scatter about the glass's.", "atoms_in_the_cell": {"B": 36, "Si": 64}, "structure": {"method": "A learned potential's quench, last relaxed in r²SCAN+rVV10 by our DFT code.", "cubic_cell_side_angstrom": 11.442, "positions_angstrom": {"B": [[0.7, 8.54, 0.22], [10.96, 1.5, 6.78], [10.7, 11.32, 0.61], [4.71, 0.09, 7.95], [3.59, 10.23, 7.96], [0.3, 10.24, 10.9], [9.44, 4.49, 10.96], [8.29, 4.7, 3.63], [3.18, 10.01, 0.19], [5.83, 10.18, 1.52], [10.87, 3.7, 0.2], [9.68, 3.58, 3.76], [0.33, 11.38, 7.71], [2.0, 11.05, 10.77], [1.91, 9.31, 10.68], [0.26, 4.65, 1.52], [1.0, 11.11, 2.88], [1.42, 8.12, 7.37], [2.93, 6.35, 5.29], [7.33, 9.28, 1.51], [10.46, 0.88, 8.25], [4.09, 6.16, 6.64], [0.27, 0.83, 1.75], [5.99, 8.86, 0.49], [11.2, 4.35, 3.24], [4.88, 10.14, 11.43], [8.65, 6.29, 2.77], [10.72, 9.53, 0.9], [10.77, 5.47, 0.24], [10.79, 10.85, 2.33], [9.25, 2.96, 0.56], [2.36, 8.53, 0.69], [0.69, 0.63, 11.41], [4.19, 7.53, 5.57], [9.83, 5.39, 3.89], [7.89, 4.1, 0.35]], "Si": [[2.24, 0.15, 8.76], [5.18, 10.17, 9.38], [0.62, 2.46, 10.54], [1.39, 4.54, 7.75], [9.53, 6.36, 7.71], [8.88, 6.33, 0.54], [7.92, 3.02, 2.31], [5.68, 0.53, 6.23], [8.66, 9.67, 4.73], [10.76, 2.71, 2.03], [4.71, 2.44, 10.73], [2.8, 8.63, 8.97], [11.2, 2.97, 8.33], [7.77, 8.13, 3.17], [4.0, 1.35, 2.43], [0.41, 6.82, 10.64], [9.18, 0.07, 3.48], [7.28, 6.88, 8.11], [3.06, 8.96, 6.52], [11.24, 7.81, 8.57], [5.62, 6.92, 0.43], [5.48, 0.71, 0.77], [8.83, 8.9, 0.24], [3.94, 1.77, 8.67], [0.12, 8.86, 2.77], [5.17, 4.7, 3.35], [6.01, 6.2, 6.28], [9.42, 4.32, 8.89], [7.23, 2.4, 6.15], [2.26, 4.84, 1.36], [4.13, 0.22, 4.47], [1.21, 6.39, 6.29], [8.57, 9.98, 9.51], [6.83, 9.94, 6.07], [6.49, 3.8, 10.28], [10.43, 6.44, 5.53], [9.09, 0.97, 0.05], [10.7, 8.73, 5.03], [2.95, 2.96, 6.99], [7.61, 0.03, 1.65], [3.22, 3.44, 2.92], [3.92, 6.68, 3.59], [6.81, 4.43, 4.96], [4.69, 9.84, 3.16], [6.89, 9.13, 8.23], [3.4, 4.42, 5.26], [7.63, 2.85, 8.46], [2.15, 5.42, 9.75], [10.82, 10.08, 9.08], [1.24, 1.83, 5.82], [1.81, 11.34, 4.72], [0.76, 9.9, 6.38], [2.26, 0.3, 1.32], [8.71, 0.88, 9.2], [2.4, 9.47, 2.46], [3.85, 6.52, 8.64], [5.86, 5.98, 9.74], [1.32, 3.65, 4.35], [2.67, 3.5, 10.98], [9.44, 1.93, 5.14], [5.82, 8.34, 4.59], [6.98, 5.36, 1.77], [10.8, 6.38, 2.27], [3.38, 6.91, 1.28]]}}, "density": {"method": "It's an input.", "g_per_cm3": 2.42}, "pressure": {"method": "The static pressure at that density, in r²SCAN+rVV10 by our DFT code.", "known_error": "It was within 1.5 GPa of VASP's in 19 films. It depends on the quench, and isn't a prediction of a deposited film's stress.", "gpa": -0.6}, "thermal_conductivity": {"method": "Calculated by the harmonic theory of Allen and Feldman, in r²SCAN+rVV10 without spin, by our plane-wave PAW DFT code. That relaxed the cell's atoms again at its volume, to 0.003 eV/Å, and found its force constants by perturbation theory, at 500 eV and the k-point (¼, ¼, ¼). They were interpolated to 4×4×4 wavevectors. The long-ranged forces of the Born charges are left out in this cell, where the filled and empty levels at that k-point, which may be a defect's, lie within 0.5 eV, and the levels there are smeared by 0.05 eV. A mode's diffusivity sums its couplings to the others by the heat flux, and we gave that sum's delta function a Gaussian's standard deviation of 1.3 meV, which is four spacings of the lower half of the modes. The modes have Bose–Einstein statistics, and the structure is frozen at every temperature. Anharmonicity, the long free paths of sound waves, any electrons' heat and a film's interfaces are left out.", "known_error": "It failed its check, and can read far too low. For 17 films of silicon nitride, silicon and carbon at room temperature, it gave a median 0.7 of the measured value, and 0.4 to 1.0 for eight in ten. It told them apart no better than one constant does. Hydrogenated silicon came out at a third of the measured value, and a bulk diamond-like carbon at under a tenth. Three carbon films read 0.8 to 1.5 at room temperature, and 0.4 to 0.9 at 100 K.", "cautions": ["Some of these results are doubtful; see the notes after them."], "at_300_k_w_per_m_k": 0.73, "along_x_y_and_z_at_300_k_w_per_m_k": [0.723, 0.728, 0.739], "by_temperature_w_per_m_k": {"100 K": 0.403, "150 K": 0.551, "200 K": 0.64, "250 K": 0.695, "300 K": 0.73, "400 K": 0.77, "500 K": 0.79, "600 K": 0.802}, "notes_on_the_results": {"cautions": ["In this cell, halving or doubling the Gaussian changes the value at 100 K by 18%."]}}, "run_times": ["r²SCAN+rVV10 relaxation, perturbation theory and Allen–Feldman sums in our DFT code (100 atoms): 526 s on 16 vCPUs (AMD EPYC)."]}